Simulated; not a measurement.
{"formula": "Ba2Pt2In", "space_group": "Immm", "property": "relaxed structure and formation energy", "method": {"name": "r²SCAN", "program": "our DFT code", "known_error": "On alloys and other crystals with few anions or none in our tests, it missed measured formation enthalpies by 0.05 eV per atom and volumes by 1.5% on average. Its competing phases and elements may have used any of our builds. Put on one zero, their energies agreed within 0.13 meV per atom in nine of ten, but about one magnetic run in fifty ended in another state."}, "notes": ["A learned potential took the relaxation's first steps, and DFT finished it. No distortion of lower symmetry was looked for, except any that an order of spins or orbitals brings, so the crystal may be unstable against one.", "The values with spin–orbit coupling rest on a further run, with no atom moved and the spins started along c. All the others leave it out. In our tests on six compounds, our DFT code and VASP differed by 0.01 eV per atom on average in the coupling's effect on the formation energy.", "The hull is built from a list of measured and predicted phases of these elements, in the same method. Most of those were relaxed by a learned potential and then loosely by DFT, which in a few left the potential's cell as it was.", "In our tests the cohesive energies of 22 transition metals missed by 0.4 eV per atom on average, and a compound carries its elements' errors in proportion.", "The states at the Fermi level are averaged over about 0.1 eV.", "The formation energy is relative to bcc Ba, fcc Pt and tetragonal In."], "caution": "Some of these results are doubtful; see the notes after them.", "structure": {"cell": {"a": 4.594, "b": 6.022, "c": 10.034}, "sites": [["Ba", "4i", 0, 0, 0.3024], ["Pt", "4g", 0, 0.2662, 0], ["In", "2b", 0, 0.5, 0.5]], "relaxed_in": "r²SCAN", "before_relaxation": {"source": "a calculated one from the Alexandria database", "space_group": "Immm", "cell": {"a": 4.622, "b": 6.042, "c": 10.193}, "sites": [["Ba", "4i", 0, 0, 0.3039], ["Pt", "4g", 0, 0.2662, 0], ["In", "2b", 0, 0.5, 0.5]]}}, "values": {"formation_energy_eV_per_atom": -0.79, "energy_above_hull_meV_per_atom": 63, "cohesive_energy_eV_per_atom": 4.36, "band_gap_eV": 0.0, "states_at_fermi_level_per_eV_per_atom": 0.58, "unenhanced_sommerfeld_coefficient_mJ_per_K2_per_mol_of_atoms": 1.36, "density_g_per_cm3": 9.33, "volume_Å3_per_atom": 27.76, "magnetic_order": "ferromagnetic", "kind_of_order_is_decided_in_this_method": false, "net_moment_μB_per_formula_unit": 0.41, "formation_energy_with_spin_orbit_eV_per_atom": -0.754, "band_gap_with_spin_orbit_eV": 0.0, "dimensions_of_bonding": 3, "is_polar": false, "nearest_neighbours_Å": {"Pt–In": 2.8, "Ba–Pt": 3.35}, "neighbours": {"Ba": "6 Pt (4 at 3.35 and 2 at 3.43 Å), 4 In (2 at 3.61 and 2 at 3.81 Å) and 5 Ba (4 at 3.93 and 1 at 3.96 Å)", "Pt": "2 In at 2.80 Å, 2 Pt at 2.82 and 3.21 Å and 6 Ba (4 at 3.35 and 2 at 3.43 Å)", "In": "4 Pt at 2.80 Å and 8 Ba (4 at 3.61 and 4 at 3.81 Å) [icosahedron]"}, "lowest_mixture_of_other_formulas": [{"formula": "BaPtIn", "space_group": "P2_13", "share_of_atoms": 0.6, "formation_energy_eV_per_atom": -0.826, "structure_is_from": "Alexandria"}, {"formula": "BaPt", "space_group": "P6_3/mmc", "share_of_atoms": 0.4, "formation_energy_eV_per_atom": -0.893, "structure_is_from": "the Materials Project"}], "energy_above_that_mixture_meV_per_atom": 63}, "notes_on_the_results": {"notes": ["Another structure of this formula, one built by analogy with a form of Sr₂Pt₂In, in space group C2/c, lies 57 meV per atom below the crystal. That structure has a formation energy of −0.847 eV per atom and 27.7 Å³ per atom, and is listed with 10 atoms in its primitive cell. On its own mesh of k-points, that structure's gap is zero in r²SCAN.", "The magnetic order is undecided, since the lowest states are too close to rank with confidence. DFT often gives a metal weak moments that the real one lacks, so this one's may not be real.", "Its states at the Fermi level have no value with spin–orbit coupling, since the ground state and the further runs with it and without it don't all have the same net moment, which may or may not be the coupling's doing."]}, "run_times": {"relaxation_and_ground_state": ["The learned potential PET-MAD, first guess at the structure, which DFT may not use (5 atoms): 13 s on 4 vCPUs (Intel Xeon).", "Our DFT code, r²SCAN single point, 9 runs: from 10 s (5 atoms, 240 k-points, light settings) to 78 s (10 atoms, 120 k-points, spin-polarised, light settings) on 4 vCPUs (Intel Xeon), summing to 5.1 min.", "Our DFT code, r²SCAN single point, 2 runs (10 atoms, 120 k-points, spin-polarised, light settings): 6 to 10 s each on 16 vCPUs.", "Our DFT code, r²SCAN relaxation, 3 runs (5 atoms, 5 steps): from 11 s to 24 s (both of those: 256 k-points, spin-polarised) on 16 vCPUs, summing to 46 s.", "Our DFT code, r²SCAN single point with band energies (5 atoms, 768 k-points, bands at 270 k-points, spin-polarised): 21 s on 16 vCPUs (AMD EPYC).", "Our DFT code, r²SCAN single point with density of states, 2 runs (5 atoms, 135 k-points, 1,080-point k-mesh for the density of states, spin-polarised): 14 to 20 s each on 16 vCPUs.", "Our DFT code, r²SCAN+SOC single point with density of states (5 atoms, 135 k-points, 1,080-point k-mesh for the density of states): 26 s on 16 vCPUs (AMD EPYC).", "Together these used 60 vCPU-minutes."]}}